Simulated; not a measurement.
{"material": "amorphous SiO₂/largely crystalline HfO₂ with an oxide layer of 50% Dy and 50% Sn", "family": "dipole layers between amorphous silica and largely crystalline hafnia", "design": {"dopant": "Sn", "codopant": "Dy", "share": 50}, "added_cations_1e14_per_cm2": {"Dy": 3.63, "Sn": 3.63}, "method": "Learned potentials made this structure. NEP89 quenched the two films, and PET-MAD relaxed them, and then, with every mass set to 25 u, melted the middle of the stack at 5000 K, held it at 3200 K for 4.5 ps, cooled it to 1400 K in 9 ps and then to 100 K, and relaxed it. r²SCAN in our DFT code at 500 eV (PAW, Γ point, dipole correction) then relaxed it for up to 12 steps, towards 0.12 eV/Å. Atoms tagged 0 stayed where the potentials put them, and those tagged 2 moved as one body. The undoped stacks' and crystalline oxides' values were calculated beforehand in our DFT code, with the same PAW files. A threshold shift is the vacuum step of a blank, which is the same stack with a layer of HfO₂, less this stack's. The learned potential is poor for open 4f shells, so it melted Y in place of Dy, and only the DFT relaxation tells the two apart. There Dy is trivalent, with its 4f electrons held in the core, so their levels are left out of the gap.", "check_against_measurements": "This method missed its check: for six elements, differences between mean shifts were 0.32 V off, where 0.25 was allowed and predicting no change gives 0.44. That supports a large change's direction, and not its size. The other quantities are unchecked. Measured with Dy alone, in other stacks: about −0.25 V from a 1 nm cap, of which an unknown share reached the interface (Van Elshocht et al., Journal of Vacuum Science and Technology B 27, 209, 2009). No measured shift was compared for Sn.", "limits": "There is no silicon channel, gate metal or fixed charge, and the layer was put at the interface by hand. The potentials have no explicit long-range electrostatics. PET-MAD's energies favour large dipoles more than r²SCAN's do, so it probably exaggerates differences between layers. The slab's free faces can set its gap. The melt's height is fixed by an assumed volume for each oxide, which the added thickness mostly repeats.", "note": "This is one small glass. Its step scatters from glass to glass by 0.6 to 1.2 V, depending on the layer, so only the mean of many is a prediction. A state's shares are as our DFT code divides it among the atoms, and another division would give other shares.", "caution": "Some of these results are doubtful; see the notes after them.", "zero_of_the_shifts": "The blank only adds HfO₂ to HfO₂, which should shift nothing, yet its vacuum step lies 0.26 ± 0.05 V from that of the stack with no layer, for an unknown cause. So the zero of these shifts is unsure by about that much, and those from the blank were mostly more negative than the measured ones. This layer's mean shift is negative from the blank and positive from the stack with no layer, so the calculation doesn't show which way it moves a threshold.", "threshold_shift_of_all_cells_V": {"mean": -0.231, "standard_error": 0.069, "cells": 121, "mean_from_the_stack_with_no_layer": 0.03}, "r2SCAN": {"vacuum_step_hafnia_less_silica_eV": -0.654, "slab_gap_eV": 2.778, "highest_filled_state_shares": {"Si": 0.0, "O": 0.94, "Hf": 0.06, "Dy": 0.0, "Sn": 0.0}, "lowest_empty_state_shares": {"Si": 0.03, "O": 0.57, "Hf": 0.08, "Dy": 0.02, "Sn": 0.3}, "threshold_shift_V": -0.507, "largest_force_left_eV_per_angstrom": 0.099, "dopants": {"Dy": {"effective_coordination_number": 5.29, "oxygen_bond_angstrom": 2.281, "share_of_its_oxygens_on_Si": 0.5, "share_of_its_oxygens_on_Hf": 0.4}, "Sn": {"effective_coordination_number": 5.11, "oxygen_bond_angstrom": 2.044, "share_of_its_oxygens_on_Si": 0.35, "share_of_its_oxygens_on_Hf": 0.47}}, "Si_O_Si_bridges": 42, "oxygens_on_one_Si": 12, "O_O_bonds": 0}, "structure_from_the_learned_potentials": {"cell_angstrom": [10.5, 10.5, 30.0], "elements": "Si Si O O Si O Si O Si Si O O O O O O Si O O Si O O Si O O O O O Si O O O O Si O O Si Si O O Si O Si Si O O Si Si O O O O O O Si O O O O O O O Si O O Si O Si Si O O Si O O O O O O Hf O Hf O O O Hf O O O O O O O Hf O O Hf O O O Hf O Hf Hf Hf Hf O Hf O Hf Hf O Hf O O O O O Hf O O Hf Hf O O Hf Hf O O O O O O O O O Hf Hf O O O Hf O Hf Hf O O O O O Dy O O O Dy O O O Dy Sn Sn O O Dy Sn O Sn", "tags": "0101000011100001110111100100111111100110000111000101011000111001111011102221111221112111112212221111212212212112212121122121211112111222112111121111111111111111111111", "positions_angstrom": [[4.026, 0.804, 6.357], [8.806, 4.576, 10.632], [7.85, 9.579, 5.511], [6.024, 7.589, 9.679], [6.425, 9.243, 6.268], [7.815, 1.216, 8.724], [9.622, 6.257, 6.186], [5.628, 2.714, 9.004], [6.25, 2.912, 14.834], [2.809, 2.584, 10.871], [1.874, 2.977, 12.154], [0.784, 2.546, 5.666], [5.471, 4.987, 5.717], [0.204, 5.222, 5.486], [9.85, 6.064, 7.805], [5.652, 5.122, 9.997], [6.945, 2.117, 9.791], [2.21, 9.869, 9.771], [6.724, 6.075, 7.778], [6.686, 6.186, 9.368], [3.508, 3.906, 10.32], [3.889, 1.592, 11.52], [1.766, 4.474, 13.009], [9.876, 7.841, 5.839], [8.093, 5.905, 5.676], [6.861, 7.079, 14.297], [2.8, 4.302, 5.605], [1.184, 4.244, 7.678], [7.298, 8.305, 13.309], [6.445, 1.357, 11.172], [1.388, 6.381, 9.419], [2.041, 1.904, 9.63], [7.568, 1.975, 15.006], [4.732, 4.041, 9.276], [7.906, 3.318, 10.175], [3.598, 0.368, 7.89], [8.024, 10.09, 8.634], [1.626, 6.883, 10.949], [5.556, 2.64, 13.346], [4.524, 2.376, 6.201], [1.084, 0.961, 5.969], [5.212, 10.276, 5.884], [9.383, 9.387, 6.08], [3.832, 9.63, 13.768], [8.11, 5.948, 10.061], [7.676, 9.552, 10.143], [1.238, 4.073, 6.067], [2.177, 0.593, 8.679], [4.113, 4.438, 7.858], [6.266, 8.479, 12.107], [6.049, 7.687, 5.87], [2.857, 9.652, 12.414], [2.629, 0.649, 5.488], [7.394, 9.594, 14.274], [5.288, 1.423, 12.338], [6.734, 9.429, 7.871], [9.28, 9.691, 7.686], [1.032, 0.646, 7.557], [8.898, 4.622, 12.205], [4.65, 6.262, 16.372], [7.957, 10.12, 16.744], [10.432, 10.447, 5.388], [4.257, 4.004, 6.3], [4.765, 9.652, 10.459], [10.227, 4.42, 9.853], [3.237, 9.203, 10.848], [4.417, 8.247, 14.29], [0.467, 5.274, 8.698], [6.214, 8.894, 10.554], [8.688, 7.776, 12.724], [3.116, 7.576, 10.886], [6.55, 6.152, 6.184], [5.594, 9.826, 23.801], [8.06, 8.407, 22.458], [3.044, 9.95, 23.914], [10.254, 0.119, 13.257], [9.785, 5.181, 16.044], [0.345, 1.266, 21.952], [2.62, 9.665, 16.988], [0.067, 9.977, 23.957], [9.896, 1.403, 23.604], [9.31, 4.881, 19.564], [0.301, 8.211, 21.813], [10.494, 3.193, 18.017], [9.663, 4.74, 23.471], [9.43, 1.208, 19.22], [9.231, 8.529, 19.409], [6.968, 10.437, 20.287], [10.043, 9.113, 15.272], [1.615, 6.485, 20.158], [3.155, 6.607, 23.842], [8.084, 4.555, 22.287], [5.664, 1.576, 19.84], [0.659, 3.066, 23.75], [8.529, 6.433, 23.932], [6.815, 10.011, 22.231], [6.977, 3.206, 20.346], [4.589, 6.497, 19.168], [5.456, 5.076, 21.769], [3.228, 6.573, 17.623], [5.624, 1.351, 21.995], [8.166, 10.162, 18.699], [4.299, 8.289, 23.352], [1.989, 3.062, 22.225], [8.428, 6.651, 18.712], [2.812, 8.316, 21.938], [1.7, 10.013, 22.308], [0.762, 9.805, 17.939], [4.351, 1.103, 23.605], [0.804, 8.33, 19.544], [0.125, 6.828, 14.247], [9.721, 8.082, 23.509], [0.469, 6.492, 23.813], [7.154, 6.431, 20.346], [2.889, 4.854, 21.997], [0.083, 6.71, 18.228], [5.876, 1.793, 24.612], [5.798, 4.956, 19.737], [0.571, 3.894, 13.975], [8.746, 3.012, 24.313], [7.025, 6.381, 22.414], [0.774, 4.735, 19.515], [8.134, 0.923, 22.883], [1.584, 2.933, 20.112], [4.418, 4.99, 23.506], [8.292, 3.158, 18.821], [7.025, 1.601, 18.336], [2.811, 8.359, 18.779], [4.631, 3.221, 18.967], [3.575, 3.067, 23.675], [1.43, 10.147, 20.298], [6.715, 8.442, 18.517], [0.392, 4.778, 21.768], [5.647, 6.819, 23.788], [2.829, 1.198, 22.083], [1.782, 6.517, 22.243], [0.943, 1.201, 19.117], [1.951, 7.737, 16.422], [6.107, 4.346, 24.292], [2.556, 1.216, 17.766], [4.904, 8.672, 19.44], [7.19, 4.818, 18.226], [10.391, 7.305, 16.198], [6.936, 2.86, 23.373], [4.421, 0.078, 19.562], [5.025, 0.163, 13.328], [4.521, 9.074, 17.197], [2.238, 2.883, 15.707], [5.1, 2.744, 16.002], [4.867, 5.962, 14.299], [2.397, 4.713, 17.849], [8.375, 7.262, 16.781], [3.136, 4.863, 13.707], [8.644, 5.51, 14.052], [2.806, 10.326, 14.912], [6.653, 4.487, 14.676], [10.331, 1.655, 15.502], [6.444, 8.438, 16.238], [8.818, 0.353, 15.067], [0.386, 3.564, 16.049], [1.433, 5.596, 11.905], [0.658, 8.068, 11.472], [1.4, 1.444, 13.957], [10.425, 8.586, 13.231], [5.405, 8.471, 21.529], [3.548, 2.961, 17.236]]}, "structure_after_r2SCAN": {"cell_angstrom": [10.5, 10.5, 30.0], "elements": "Si Si O O Si O Si O Si Si O O O O O O Si O O Si O O Si O O O O O Si O O O O Si O O Si Si O O Si O Si Si O O Si Si O O O O O O Si O O O O O O O Si O O Si O Si Si O O Si O O O O O O Hf O Hf O O O Hf O O O O O O O Hf O O Hf O O O Hf O Hf Hf Hf Hf O Hf O Hf Hf O Hf O O O O O Hf O O Hf Hf O O Hf Hf O O O O O O O O O Hf Hf O O O Hf O Hf Hf O O O O O Dy O O O Dy O O O Dy Sn Sn O O Dy Sn O Sn", "tags": "0101000011100001110111100100111111100110000111000101011000111001111011102221111221112111112212221111212212212112212121122121211112111222112111121111111111111111111111", "positions_angstrom": [[4.026, 0.804, 6.357], [8.828, 4.603, 10.65], [7.85, 9.579, 5.511], [6.045, 7.597, 9.676], [6.425, 9.243, 6.268], [7.815, 1.216, 8.724], [9.622, 6.257, 6.186], [5.628, 2.714, 9.004], [6.512, 2.972, 14.716], [2.869, 2.591, 10.859], [1.964, 3.024, 12.138], [0.784, 2.546, 5.666], [5.471, 4.987, 5.717], [0.204, 5.222, 5.486], [9.85, 6.064, 7.805], [5.681, 5.128, 9.987], [6.972, 2.148, 9.771], [2.253, 9.872, 9.766], [6.724, 6.075, 7.778], [6.709, 6.196, 9.365], [3.541, 3.92, 10.307], [3.953, 1.62, 11.542], [1.932, 4.55, 12.956], [9.876, 7.841, 5.839], [8.093, 5.905, 5.676], [7.109, 7.158, 14.284], [2.8, 4.302, 5.605], [1.184, 4.244, 7.678], [7.523, 8.354, 13.253], [6.511, 1.363, 11.136], [1.443, 6.382, 9.348], [2.076, 1.898, 9.642], [7.844, 2.049, 14.785], [4.757, 4.054, 9.264], [7.927, 3.353, 10.162], [3.598, 0.368, 7.89], [8.024, 10.09, 8.634], [1.724, 6.899, 10.862], [5.692, 2.674, 13.299], [4.524, 2.376, 6.201], [1.084, 0.961, 5.969], [5.212, 10.276, 5.884], [9.383, 9.387, 6.08], [3.981, 9.636, 13.699], [8.129, 5.971, 10.067], [7.729, 9.54, 10.136], [1.238, 4.073, 6.067], [2.177, 0.593, 8.679], [4.113, 4.438, 7.858], [6.423, 8.44, 12.099], [6.049, 7.687, 5.87], [2.934, 9.656, 12.39], [2.629, 0.649, 5.488], [7.655, 9.667, 14.184], [5.385, 1.454, 12.311], [6.734, 9.429, 7.871], [9.28, 9.691, 7.686], [1.032, 0.646, 7.557], [8.949, 4.67, 12.217], [4.971, 6.313, 16.302], [8.343, 10.246, 16.619], [10.432, 10.447, 5.388], [4.257, 4.004, 6.3], [4.84, 9.665, 10.482], [10.25, 4.442, 9.873], [3.304, 9.208, 10.819], [4.524, 8.228, 14.156], [0.467, 5.274, 8.698], [6.275, 8.885, 10.565], [8.916, 7.844, 12.666], [3.215, 7.582, 10.804], [6.55, 6.152, 6.184], [6.153, 9.987, 23.658], [8.619, 8.568, 22.316], [3.603, 10.111, 23.772], [10.438, 0.234, 13.166], [10.145, 5.277, 16.037], [0.89, 1.441, 21.788], [3.027, 9.797, 16.932], [0.626, 10.138, 23.815], [10.455, 1.564, 23.462], [9.773, 5.006, 19.468], [0.846, 8.349, 21.669], [10.932, 3.278, 17.956], [10.222, 4.901, 23.329], [9.877, 1.325, 19.165], [9.677, 8.643, 19.306], [7.484, 10.608, 20.15], [10.407, 9.213, 15.161], [2.134, 6.624, 20.001], [3.714, 6.768, 23.699], [8.643, 4.716, 22.145], [6.155, 1.714, 19.699], [1.218, 3.227, 23.608], [9.088, 6.594, 23.79], [7.374, 10.172, 22.089], [7.45, 3.35, 20.23], [5.044, 6.634, 19.058], [6.01, 5.22, 21.639], [3.603, 6.69, 17.583], [6.182, 1.512, 21.853], [8.652, 10.283, 18.569], [4.858, 8.45, 23.21], [2.548, 3.223, 22.083], [8.901, 6.745, 18.588], [3.37, 8.477, 21.796], [2.259, 10.174, 22.165], [1.159, 9.936, 17.865], [4.91, 1.264, 23.463], [1.24, 8.47, 19.445], [0.41, 6.905, 14.147], [10.28, 8.243, 23.367], [1.028, 6.654, 23.671], [7.641, 6.572, 20.206], [3.448, 5.015, 21.855], [0.528, 6.825, 18.133], [6.435, 1.954, 24.47], [6.266, 5.094, 19.605], [0.752, 4.006, 13.946], [9.305, 3.174, 24.171], [7.584, 6.542, 22.272], [1.234, 4.884, 19.42], [8.693, 1.084, 22.741], [2.095, 3.092, 19.992], [4.977, 5.151, 23.364], [8.762, 3.286, 18.713], [7.51, 1.762, 18.192], [3.258, 8.518, 18.682], [5.088, 3.371, 18.853], [4.134, 3.228, 23.533], [1.944, 10.266, 20.182], [7.157, 8.606, 18.414], [0.94, 4.942, 21.624], [6.206, 6.98, 23.646], [3.388, 1.359, 21.941], [2.341, 6.678, 22.101], [1.378, 1.356, 19.096], [2.346, 7.851, 16.357], [6.666, 4.507, 24.15], [2.98, 1.334, 17.716], [5.355, 8.804, 19.332], [7.655, 4.95, 18.098], [10.811, 7.416, 16.088], [7.495, 3.021, 23.231], [4.917, 0.214, 19.451], [5.176, 0.156, 13.251], [4.937, 9.203, 17.068], [2.566, 2.956, 15.627], [5.448, 2.771, 15.954], [5.085, 6.042, 14.228], [2.801, 4.817, 17.756], [8.8, 7.392, 16.664], [3.326, 4.945, 13.601], [8.892, 5.589, 14.08], [3.043, 10.399, 14.856], [6.882, 4.552, 14.563], [10.609, 1.754, 15.446], [6.861, 8.553, 16.182], [9.109, 0.463, 14.904], [0.731, 3.646, 15.988], [1.548, 5.623, 11.826], [0.781, 8.109, 11.363], [1.651, 1.499, 13.911], [10.656, 8.671, 13.142], [5.95, 8.634, 21.395], [3.907, 3.078, 17.157]]}, "notes_on_the_results": {"known_limit": "Where our DFT code holds a lanthanide's 4f shell in the core, it uses pslibrary's PAW files with an added f projector. That projector was set by agreement with VASP, so a repeat in VASP isn't wholly independent. "}, "run_times": ["melt and quench of 2 cells with the learned potential PET-MAD, 64 runs (166 atoms): 2,540 to 7,335 s each on 4 vCPUs (AMD EPYC, Intel Xeon).", "r²SCAN relaxation in our DFT code, 127 runs (166 atoms): 110 to 2,167 s each on 16 vCPUs (AMD EPYC, Intel Xeon).", "HSE06 single point in our DFT code, 3 runs (166 atoms): 571 to 743 s each on 16 vCPUs (AMD EPYC)."]}